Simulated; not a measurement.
{"formula": "LaIrZn2", "space_group": "R3m", "property": "Bader charges", "method": {"name": "r²SCAN, with Bader's analysis of the density", "program": "our DFT code", "known_error": "In our tests on over 100 crystals, our DFT code's and VASP's mean charges of an element differed by 0.01 e in the median, and by about 0.3 e at most, in perchlorates, where our DFT code's match a calculation with all the electrons."}, "notes": ["Sites are numbered by element in the order of the structure's list, and are given only where an element's atoms differ by 0.05 e or more.", "A Bader charge is not an oxidation state: in a salt it's usually smaller, and in an alloy it also counts how the atoms share the space.", "Our own script averages the atoms' charges, and gives any maximum of the density on a bond between two like atoms of a non-metal or metalloid to those atoms.", "Electrons between the atoms, as in an electride, count as an atom's unless the density has a maximum there.", "The values leave out spin–orbit coupling."], "caution": "The crystal's structure or ground state is in some doubt; see the notes after the results.", "values": {"mean_charges_e": {"La": 1.48, "Ir": -1.5, "Zn": 0.01}, "charges_of_unlike_sites_e": {"Zn1": 0.15, "Zn2": -0.14}, "mean_basin_volumes_Å3": {"La": 23.5, "Ir": 26.1, "Zn": 16.8}}, "structure": {"cell": {"a": 4.367, "c": 15.096}, "sites": [["La", "3a", 0, 0, 0], ["Ir", "3a", 0, 0, 0.199], ["Zn", "3a", 0, 0, 0.5241], ["Zn", "3a", 0, 0, 0.8021]], "relaxed_in": "r²SCAN", "starting_structure": "a calculated one from the Alexandria database"}, "ground_state": {"method": "r²SCAN", "program": "our DFT code", "energy_above_hull_meV_per_atom": 76, "magnetic_order": "none"}, "notes_on_the_results": {"notes": ["The remaining notes are on the crystal's structure and ground state.", "The crystal lies 76 meV per atom above another structure of this formula, one from Alexandria in space group Pnma."]}, "run_times": {"this_property": ["Our DFT code, r²SCAN single point with Bader charges (4 atoms, 2,700 k-points): 93 s on 4 vCPUs (Intel Xeon)."]}}